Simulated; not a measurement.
{"formula": "KBr", "space_group": "Fm-3m", "property": "the gap and the moments in a hybrid functional", "method": {"name": "a hybrid functional, starting from the crystal as relaxed in r²SCAN+rVV10", "program": "dft", "settings": {"hybrid": "B3LYP"}, "run_in": "B3LYP", "as_run": ["The DFT code calculated the crystal as relaxed in r²SCAN+rVV10, with no atom moved, in B3LYP, which has 20% exact exchange at every range, with parameters fitted to molecules."], "in_general": "Bands and any moments are made self-consistent in the hybrid from the ground state's magnetic order, with atoms held and without spin–orbit coupling. The less a crystal screens, the more exact exchange it needs. In our tests against 125 nonmagnetic solids' measured gaps, HSE06 was mostly nearer where PBE0 gave under 5 eV, which averaged 0.5 too wide. PBE0 was nearer above. Beyond 6.5 eV both fell short. The DFT code gives the levels and the moments, and our own scripts find the band edges among them."}, "notes": ["The DFT code calculated the crystal as relaxed in r²SCAN+rVV10, with no atom moved, in B3LYP, which has 20% exact exchange at every range, with parameters fitted to molecules."], "values": {"band_gap_by_B3LYP_in_eV": 5.99}, "structure": {"cell": {"a": 6.54}, "sites": [["K", "4a", 0, 0, 0], ["Br", "4b", 0.5, 0.5, 0.5]], "relaxed_in": "r²SCAN+rVV10", "starting_structure": "a measured one from the Crystallography Open Database"}, "notes_on_the_results": {"notes": ["Band gap (B3LYP): 5.99 eV, direct, at Γ. r²SCAN+rVV10's own gap is 5.05 eV, and direct."]}, "run_times": {"this_calculation": ["B3LYP single point (2 atoms, 4×4×4 k-mesh): 3 s on 16 vCPUs (Intel Xeon)."]}}